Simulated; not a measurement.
{"formula": "Pt5Zn4Al", "space_group": "P4/mmm", "property": "plasma frequency and Fermi velocity", "method": {"name": "r²SCAN", "program": "The DFT code and BoltzTraP2 26.3.1", "known_error": "In our tests on 28 metals, its plasma frequencies missed the measured ones by 13% in the median and were mostly too high, most of all in the magnets Fe and FeSn, at 1.7 and 2.6 times the measured."}, "notes": ["BoltzTraP2 interpolated the bands from 387 irreducible k-points. The sums over the Fermi surface are at 300 K, without spin–orbit coupling. The plasma frequency is Drude's, unscreened. All electrons are taken to have one mean free path λ, which isn't calculated. Correlations that make electrons heavier are left out."], "structure": {"cell": {"a": 2.847, "c": 17.51}, "sites": [["Pt", "1a", 0, 0, 0], ["Pt", "2g", 0, 0, 0.1996], ["Pt", "2g", 0, 0, 0.4046], ["Zn", "2h", 0.5, 0.5, 0.0995], ["Zn", "2h", 0.5, 0.5, 0.298], ["Al", "1d", 0.5, 0.5, 0.5]], "relaxed_in": "r²SCAN", "starting_structure": "a calculated one from the Alexandria database"}, "values": {"plasma_frequency_eV": 7.17, "rms_fermi_velocity_1e5_m_per_s": 11.8, "resistivity_times_mean_free_path_1e-16_ohm_m2": 11.9, "lowest_plasma_frequency_eV": 6.45, "highest_plasma_frequency_eV": 8.45, "resistivity_times_mean_free_path_along_best_axis_1e-16_ohm_m2": 8.87, "resistivity_times_mean_free_path_along_worst_axis_1e-16_ohm_m2": 14.3}, "ground_state": {"method": "r²SCAN", "program": "dft", "energy_above_hull_meV_per_atom": 8, "magnetic_order": "none"}, "notes_on_the_results": {"notes": ["The plasma frequency is 6.45 eV in the ab plane and 8.45 along c, with a root mean square of 7.17. On their own k-mesh, these sums have 0.20 states per eV and atom at the Fermi level.", "The resistivity times λ is 14.3 × 10⁻¹⁶ Ω m² in the ab plane and 8.87 along c, with a harmonic mean of 11.9."]}, "run_times": {"this_property": ["r²SCAN single point with band energies (10 atoms, 392 k-points, bands at 70 k-points): 18 s on 4 vCPUs (AMD EPYC).", "r²SCAN single point with band energies, 4 runs (10 atoms, 392 k-points): from 10 s (bands at 320 k-points) to 19 s (bands at 387 k-points) on 16 vCPUs (AMD EPYC), summing to 57 s.", "BoltzTraP2, band interpolation and Boltzmann transport, 3 runs (10 atoms, 12 bands): from 15 s (162 irreducible k-points) to 17 s (387 irreducible k-points) on 4 vCPUs (AMD EPYC), summing to 48 s.", "Together these used 20 vCPU-minutes."]}}